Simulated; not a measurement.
{"formula": "LaY3O6", "space_group": "Ia-3", "property": "shifts of the vibrations at Γ with pressure", "method": {"name": "harmonic modes at Γ, from force constants by perturbation theory in r²SCAN, in cells with 2% less and more volume, with the shape and atoms relaxed", "program": "The DFT code, with our own scripts for the modes and their slopes", "known_error": "In our tests on 14 insulators without moments, half of 62 measured slopes, all under 10 cm⁻¹ per GPa, were met within 0.4, and nine in ten within 1.1."}, "notes": ["A Grüneisen parameter is −d ln ν/d ln V, and a slope is that times the frequency over the bulk modulus, both at zero pressure and 0 K.", "In our tests, two codes' Grüneisen parameters differed by up to 0.15 for lines above 170 cm⁻¹, and mostly by up to 0.4 for those from 90 to 150, and none under 90 was compared. For a line near 90 cm⁻¹ that pressure softens fast, they were −5.9 and −4.4.", "Polar modes are taken at their transverse frequencies.", "The remaining notes are on the crystal's structure and ground state.", "The gap in r²SCAN is typically 20 to 30% too narrow, by our tests."], "values": {"highest_mode_slope_cm-1_per_GPa": 5.3, "highest_mode_gruneisen_parameter": 1.33, "least_gruneisen_parameter_of_modes_from_50_cm-1": -2.3, "modes": [{"frequency_cm-1": 71, "symmetry": "Au", "allowed_in": "neither Raman nor infrared", "gruneisen_parameter": -2.3, "slope_cm-1_per_GPa": -1.1, "kinetic_energy_and_motion": "La 82%"}, {"frequency_cm-1": 84, "symmetry": "Tu", "allowed_in": "infrared", "gruneisen_parameter": -1.5, "slope_cm-1_per_GPa": -0.9, "kinetic_energy_and_motion": "La 75%, Y 17%"}, {"frequency_cm-1": 108, "symmetry": "Eu", "allowed_in": "neither Raman nor infrared", "gruneisen_parameter": 0.6, "slope_cm-1_per_GPa": 0.5, "kinetic_energy_and_motion": "La 55%, Y 38%"}, {"frequency_cm-1": 123, "symmetry": "Tg", "allowed_in": "Raman", "gruneisen_parameter": 0.8, "slope_cm-1_per_GPa": 0.7, "kinetic_energy_and_motion": "Y 93%"}, {"frequency_cm-1": 124, "symmetry": "Tu", "allowed_in": "infrared", "gruneisen_parameter": 0.6, "slope_cm-1_per_GPa": 0.6, "kinetic_energy_and_motion": "La 69%, Y 24%"}, {"frequency_cm-1": 133, "symmetry": "Tg", "allowed_in": "Raman", "gruneisen_parameter": 0.0, "slope_cm-1_per_GPa": 0.0, "kinetic_energy_and_motion": "Y 90%"}, {"frequency_cm-1": 143, "symmetry": "Tu", "allowed_in": "infrared", "gruneisen_parameter": 1.3, "slope_cm-1_per_GPa": 1.3, "kinetic_energy_and_motion": "Y 51%, La 41%"}, {"frequency_cm-1": 147, "symmetry": "Ag", "allowed_in": "Raman", "gruneisen_parameter": 1.8, "slope_cm-1_per_GPa": 1.9, "kinetic_energy_and_motion": "Y 87%"}, {"frequency_cm-1": 158, "symmetry": "Tu", "allowed_in": "infrared", "gruneisen_parameter": 1.6, "slope_cm-1_per_GPa": 1.8, "kinetic_energy_and_motion": "Y 72%, La 17%"}, {"frequency_cm-1": 180, "symmetry": "Tg", "allowed_in": "Raman", "gruneisen_parameter": 1.46, "slope_cm-1_per_GPa": 1.8, "kinetic_energy_and_motion": "Y 89%"}, {"frequency_cm-1": 184, "symmetry": "Tu", "allowed_in": "infrared", "gruneisen_parameter": 1.25, "slope_cm-1_per_GPa": 1.6, "kinetic_energy_and_motion": "Y 94%"}, {"frequency_cm-1": 193, "symmetry": "Eg", "allowed_in": "Raman", "gruneisen_parameter": 0.86, "slope_cm-1_per_GPa": 1.2, "kinetic_energy_and_motion": "Y 90%"}, {"frequency_cm-1": 209, "symmetry": "Tu", "allowed_in": "infrared", "gruneisen_parameter": 1.73, "slope_cm-1_per_GPa": 2.5, "kinetic_energy_and_motion": "Y 45%, La 29%, O 26%"}, {"frequency_cm-1": 210, "symmetry": "Tg", "allowed_in": "Raman", "gruneisen_parameter": 1.67, "slope_cm-1_per_GPa": 2.5, "kinetic_energy_and_motion": "Y 84%, O 16%"}, {"frequency_cm-1": 212, "symmetry": "Au", "allowed_in": "neither Raman nor infrared", "gruneisen_parameter": 1.0, "slope_cm-1_per_GPa": 1.5, "kinetic_energy_and_motion": "Y 73%"}, {"frequency_cm-1": 214, "symmetry": "Eu", "allowed_in": "neither Raman nor infrared", "gruneisen_parameter": 1.73, "slope_cm-1_per_GPa": 2.6, "kinetic_energy_and_motion": "Y 53%, La 38%"}, {"frequency_cm-1": 233, "symmetry": "Tg", "allowed_in": "Raman", "gruneisen_parameter": 1.6, "slope_cm-1_per_GPa": 2.6, "kinetic_energy_and_motion": "Y 90%"}, {"frequency_cm-1": 248, "symmetry": "Tu", "allowed_in": "infrared", "gruneisen_parameter": 1.86, "slope_cm-1_per_GPa": 3.2, "kinetic_energy_and_motion": "O 57%, Y 30%; stretches Y–O"}, {"frequency_cm-1": 266, "symmetry": "Tg", "allowed_in": "Raman", "gruneisen_parameter": 1.63, "slope_cm-1_per_GPa": 3.0, "kinetic_energy_and_motion": "O 92%; stretches Y–O"}, {"frequency_cm-1": 269, "symmetry": "Tu", "allowed_in": "infrared", "gruneisen_parameter": 1.35, "slope_cm-1_per_GPa": 2.5, "kinetic_energy_and_motion": "Y 59%, O 31%"}, {"frequency_cm-1": 276, "symmetry": "Tg", "allowed_in": "Raman", "gruneisen_parameter": 1.51, "slope_cm-1_per_GPa": 2.9, "kinetic_energy_and_motion": "O 89%; stretches Y–O"}, {"frequency_cm-1": 285, "symmetry": "Au", "allowed_in": "neither Raman nor infrared", "gruneisen_parameter": 1.65, "slope_cm-1_per_GPa": 3.3, "kinetic_energy_and_motion": "O 91%; stretches La–O"}, {"frequency_cm-1": 289, "symmetry": "Tu", "allowed_in": "infrared", "gruneisen_parameter": 1.71, "slope_cm-1_per_GPa": 3.5, "kinetic_energy_and_motion": "O 82%; stretches Y–O"}, {"frequency_cm-1": 294, "symmetry": "Eg", "allowed_in": "Raman", "gruneisen_parameter": 1.67, "slope_cm-1_per_GPa": 3.5, "kinetic_energy_and_motion": "O 96%; stretches Y–O"}, {"frequency_cm-1": 304, "symmetry": "Tu", "allowed_in": "infrared", "gruneisen_parameter": 2.03, "slope_cm-1_per_GPa": 4.3, "kinetic_energy_and_motion": "O 87%; stretches Y–O"}, {"frequency_cm-1": 323, "symmetry": "Eu", "allowed_in": "neither Raman nor infrared", "gruneisen_parameter": 1.39, "slope_cm-1_per_GPa": 3.1, "kinetic_energy_and_motion": "O 97%; stretches Y–O"}, {"frequency_cm-1": 327, "symmetry": "Tg", "allowed_in": "Raman", "gruneisen_parameter": 1.8, "slope_cm-1_per_GPa": 4.1, "kinetic_energy_and_motion": "O 97%; stretches Y–O"}, {"frequency_cm-1": 330, "symmetry": "Tu", "allowed_in": "infrared", "gruneisen_parameter": 1.48, "slope_cm-1_per_GPa": 3.4, "kinetic_energy_and_motion": "O 87%"}, {"frequency_cm-1": 343, "symmetry": "Ag", "allowed_in": "Raman", "gruneisen_parameter": 1.18, "slope_cm-1_per_GPa": 2.8, "kinetic_energy_and_motion": "O 92%; stretches Y–O"}, {"frequency_cm-1": 352, "symmetry": "Tu", "allowed_in": "infrared", "gruneisen_parameter": 1.87, "slope_cm-1_per_GPa": 4.6, "kinetic_energy_and_motion": "O 87%; stretches La–O and Y–O"}, {"frequency_cm-1": 359, "symmetry": "Eg", "allowed_in": "Raman", "gruneisen_parameter": 1.81, "slope_cm-1_per_GPa": 4.5, "kinetic_energy_and_motion": "O 94%; stretches La–O and Y–O"}, {"frequency_cm-1": 360, "symmetry": "Tg", "allowed_in": "Raman", "gruneisen_parameter": 1.6, "slope_cm-1_per_GPa": 4.0, "kinetic_energy_and_motion": "O 94%"}, {"frequency_cm-1": 370, "symmetry": "Eu", "allowed_in": "neither Raman nor infrared", "gruneisen_parameter": 1.36, "slope_cm-1_per_GPa": 3.5, "kinetic_energy_and_motion": "O 93%; stretches La–O"}, {"frequency_cm-1": 378, "symmetry": "Tg", "allowed_in": "Raman", "gruneisen_parameter": 2.32, "slope_cm-1_per_GPa": 6.2, "kinetic_energy_and_motion": "O 92%; stretches Y–O"}, {"frequency_cm-1": 383, "symmetry": "Tu", "allowed_in": "infrared", "gruneisen_parameter": 0.97, "slope_cm-1_per_GPa": 2.6, "kinetic_energy_and_motion": "O 97%"}, {"frequency_cm-1": 398, "symmetry": "Ag", "allowed_in": "Raman", "gruneisen_parameter": 2.2, "slope_cm-1_per_GPa": 6.1, "kinetic_energy_and_motion": "O 95%; stretches Y–O"}, {"frequency_cm-1": 418, "symmetry": "Tg", "allowed_in": "Raman", "gruneisen_parameter": 1.24, "slope_cm-1_per_GPa": 3.6, "kinetic_energy_and_motion": "O 94%; stretches Y–O"}, {"frequency_cm-1": 424, "symmetry": "Au", "allowed_in": "neither Raman nor infrared", "gruneisen_parameter": 1.76, "slope_cm-1_per_GPa": 5.2, "kinetic_energy_and_motion": "O 93%; stretches Y–O"}, {"frequency_cm-1": 425, "symmetry": "Tu", "allowed_in": "infrared", "gruneisen_parameter": 1.88, "slope_cm-1_per_GPa": 5.6, "kinetic_energy_and_motion": "O 98%; stretches Y–O"}, {"frequency_cm-1": 441, "symmetry": "Tg", "allowed_in": "Raman", "gruneisen_parameter": 1.77, "slope_cm-1_per_GPa": 5.5, "kinetic_energy_and_motion": "O 98%; stretches Y–O"}, {"frequency_cm-1": 454, "symmetry": "Tu", "allowed_in": "infrared", "gruneisen_parameter": 1.83, "slope_cm-1_per_GPa": 5.8, "kinetic_energy_and_motion": "O 99%; stretches Y–O"}, {"frequency_cm-1": 481, "symmetry": "Au", "allowed_in": "neither Raman nor infrared", "gruneisen_parameter": 1.19, "slope_cm-1_per_GPa": 4.0, "kinetic_energy_and_motion": "O 97%; stretches Y–O"}, {"frequency_cm-1": 524, "symmetry": "Tg", "allowed_in": "Raman", "gruneisen_parameter": 1.07, "slope_cm-1_per_GPa": 3.9, "kinetic_energy_and_motion": "O 94%; stretches La–O and Y–O"}, {"frequency_cm-1": 540, "symmetry": "Tu", "allowed_in": "infrared", "gruneisen_parameter": 1.38, "slope_cm-1_per_GPa": 5.2, "kinetic_energy_and_motion": "O 95%; stretches Y–O"}, {"frequency_cm-1": 546, "symmetry": "Ag", "allowed_in": "Raman", "gruneisen_parameter": 1.05, "slope_cm-1_per_GPa": 4.0, "kinetic_energy_and_motion": "O 100%; stretches La–O"}, {"frequency_cm-1": 554, "symmetry": "Eg", "allowed_in": "Raman", "gruneisen_parameter": 1.33, "slope_cm-1_per_GPa": 5.2, "kinetic_energy_and_motion": "O 100%; stretches Y–O"}, {"frequency_cm-1": 568, "symmetry": "Eu", "allowed_in": "neither Raman nor infrared", "gruneisen_parameter": 1.38, "slope_cm-1_per_GPa": 5.5, "kinetic_energy_and_motion": "O 95%; stretches Y–O"}, {"frequency_cm-1": 572, "symmetry": "Tg", "allowed_in": "Raman", "gruneisen_parameter": 1.33, "slope_cm-1_per_GPa": 5.3, "kinetic_energy_and_motion": "O 95%; stretches Y–O"}], "bulk_modulus_GPa": 143}, "structure": {"cell": {"a": 10.801}, "sites": [["La", "8a", 0, 0, 0], ["Y", "24d", 0.2787, 0, 0.25], ["O", "48e", 0.1046, 0.1466, 0.6312]], "relaxed_in": "r²SCAN", "starting_structure": "an ordered model of a disordered alloy, made by putting other elements into a structure from the Materials Project or the Crystallography Open Database and relaxing it with the learned potential PET-OMat"}, "ground_state": {"method": "r²SCAN", "program": "dft", "energy_above_hull_meV_per_atom": 26, "magnetic_order": "none"}, "notes_on_the_results": {"notes": ["A separate calculation of its harmonic spectrum, by frozen waves, found no imaginary mode at its own wavevectors."]}, "run_times": {"this_property": ["r²SCAN relaxation in a fixed cell, 3 runs (40 atoms, 4×4×4 k-mesh): from 13 s (2 steps) to 19 s (4 steps) on 16 vCPUs (AMD EPYC), summing to 50 s.", "r²SCAN DFPT Γ-point phonons with their ground state, 3 runs (40 atoms, 3×3×3 k-mesh): 1.8 to 1.9 min each on 16 vCPUs (AMD EPYC), summing to 5.4 min.", "Together these used 1.7 vCPU-hours."]}}